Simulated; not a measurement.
{"formula": "SrBiO(BO3)", "space_group": "C2/m", "property": "electric field gradients and quadrupole couplings", "method": {"name": "r²SCAN", "program": "dft", "known_error": "In our tests on 74 crystals, 83 quadrupole couplings of various elements lay typically 10% from the measured ones, and within 25% four times in five, though small ones can be far off."}, "notes": ["The gradients are for atoms at rest. Vzz is the tensor's principal value of largest size. A coupling is the size of eQVzz/h, for the isotope's tabulated quadrupole moment Q (Stone, IAEA, INDC(NDS)-0833, 2021, and for Bi arXiv:2503.19488). A site's number counts its element's sites in the structure's order. The gradients are calculated with harder PAW data than usual, which can change the gradients at elements other than Bi by about a tenth.", "Spin–orbit coupling is left out, which can move the gradients at and beside Bi. In our tests it moved some heavy elements' by next to nothing, and Bi's in Bi₂Se₃ by over half.", "The remaining notes are on the crystal's structure and ground state.", "With spin–orbit coupling a gap in r²SCAN is usually too narrow, so it needn't be nearer the real one than the gap without."], "caution": "Some of these results are doubtful; see the notes after them.", "structure": {"cell": {"a": 12.425, "b": 5.104, "c": 6.353, "beta": 102.28}, "sites": [["Sr", "4i", 0.1778, 0, 0.213], ["Bi", "4i", 0.4547, 0, 0.2378], ["B", "4i", 0.1146, 0, 0.6701], ["O", "4i", 0.0452, 0, 0.8139], ["O", "4i", 0.3381, 0, 0.9602], ["O", "8j", 0.1454, 0.234, 0.5947]], "relaxed_in": "r²SCAN", "starting_structure": "a calculated one from the Open Quantum Materials Database"}, "values": {"sites": {"Sr": {"Vzz_1e21_V_per_m2": -2.57, "asymmetry": 0.8, "isotope": "87Sr", "quadrupole_coupling_size_MHz": 18.9, "highest_NQR_line_MHz": 2.99}, "Bi": {"Vzz_1e21_V_per_m2": -86.4, "asymmetry": 0.4, "Vzz_axis": "at 17° to its shortest bond (to O)", "isotope": "209Bi", "quadrupole_coupling_size_MHz": 882, "highest_NQR_line_MHz": 145}, "B": {"Vzz_1e21_V_per_m2": 3.13, "asymmetry": 0.06, "isotope": "11B", "quadrupole_coupling_size_MHz": 3.07, "highest_NQR_line_MHz": 1.53}, "O1": {"Vzz_1e21_V_per_m2": 2.99, "asymmetry": 0.02, "isotope": "17O", "quadrupole_coupling_size_MHz": 1.85, "highest_NQR_line_MHz": 0.555}, "O2": {"Vzz_1e21_V_per_m2": 7.46, "asymmetry": 0.32, "isotope": "17O", "quadrupole_coupling_size_MHz": 4.62, "highest_NQR_line_MHz": 1.36}, "O3": {"Vzz_1e21_V_per_m2": 3.38, "asymmetry": 0.17, "isotope": "17O", "quadrupole_coupling_size_MHz": 2.09, "highest_NQR_line_MHz": 0.625}}}, "ground_state": {"method": "r²SCAN", "program": "dft", "energy_above_hull_meV_per_atom": 51, "magnetic_order": "none"}, "notes_on_the_results": {"notes": ["By Löwdin's projections, Bi's p orbital along the axis of Vzz holds 0.69 electrons, and the two across it 0.53 each on average. These counts move charge from anions to cations, so they compare only between sites with like neighbours, and to about 0.03 electron. In our tests an imbalance of under 0.2 electron followed the gradient poorly.", "Where the asymmetry is near 1, Vzz's sign and axis say little.", "The remaining notes are on the crystal's structure and ground state.", "The crystal lies 51 meV per atom above another structure of this formula, one built by analogy with a form of PbBiBO₄, in space group P2_1/c.", "Without spin–orbit coupling, a wide gap in r²SCAN of an oxide of Bi is typically within about 10% of the measured edge of absorption."]}, "run_times": {"this_property": ["r²SCAN single point with electric field gradients (14 atoms, 192 k-points, 800 eV cutoff): 38 s on 4 vCPUs (AMD EPYC).", "r²SCAN single point (14 atoms, 192 k-points): 27 s on 4 vCPUs (AMD EPYC).", "Together these used 4.3 vCPU-minutes."]}}